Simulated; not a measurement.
{"formula": "LaYCu2O2Te2", "space_group": "P4mm", "property": "vacancy", "of": {"defect": "Y vacancy", "charge": 0}, "method": {"name": "r²SCAN supercell, relaxed in a fixed cell", "program": "dft", "known_error": "In 25 pure metals the vacancy's energy was 0.3 eV from the measured one on average and up to 1.1 eV off, and five vacancies other than O's in compounds with a gap were 0.2 to 1.1 eV too low; no alloy or metallic compound was checked, and of magnetic compounds only two oxides, whose O vacancies were 0.3 and 0.9 eV too high."}, "notes": ["It is in a supercell of 64 atoms that repeats every 11.5 Å.", "In the compound the chemical potential of Y is at most its element's, and wherever it is lower, the vacancy costs less by as much.", "Only the neutral defect was calculated, though in a crystal with a gap a charged one may cost less.", "The values leave out spin–orbit coupling.", "The remaining notes are on the crystal's structure and ground state.", "r²SCAN puts Cu's and Ag's filled d levels too high, so such a compound's gap is typically 0.6 to 1.1 eV too narrow, and can close.", "With spin–orbit coupling a gap in r²SCAN is usually too narrow, so it needn't be nearer the real one than the gap without."], "caution": "Some of these results are doubtful; see the notes after them.", "values": {"formation_energy_with_its_atom_put_in_its_element_eV": 6.25, "the_same_with_no_atom_moved_eV": 8.73, "element_as": "hcp Y (space group P6_3/mmc, ferromagnetic in r²SCAN, unlike the real metal; the moments lower that metal by about 40 meV per Y atom)", "change_of_net_moment_muB": null}, "structure": {"cell": {"a": 4.079, "c": 9.401}, "sites": [["La", "1a", 0, 0, 0], ["Y", "1b", 0.5, 0.5, 0.24], ["Cu", "2c", 0.5, 0, 0.6211], ["O", "2c", 0.5, 0, 0.1323], ["Te", "1a", 0, 0, 0.4416], ["Te", "1b", 0.5, 0.5, 0.7997]], "relaxed_in": "r²SCAN", "starting_structure": "a calculated one from the Open Quantum Materials Database"}, "ground_state": {"method": "r²SCAN", "program": "dft", "energy_above_hull_meV_per_atom": 38, "magnetic_order": "none"}, "notes_on_the_results": {"notes": ["Relaxing moves the nearest atoms: 4 O by 0.32 Å outwards.", "It has no moment in this cell, where both spins share an odd number of electrons equally, though a lone vacancy would have at least one unpaired. The crystal's gap in r²SCAN is 1.50 eV, and the vacancy leaves 3.0 holes in the valence band or near it. Electrons or holes crowd the band of so small a cell, and an estimate of that, 0.05 eV, has been taken off the energy.", "Many real oxides, nitrides and halides trap a hole on one or two anions beside a cation's vacancy, and a functional without exact exchange tends to spread it. So such a vacancy's empty levels may lie much deeper in the gap, and nothing here shows that it is a shallow acceptor.", "A learned potential (PET-OMat) gave DFT its first guess, and found no other low minimum by pushing the atoms around this vacancy. From the undistorted crystal, DFT reached the same energy. Two further starting structures for DFT had a new bond between two of the vacancy's anions, or one anion moved into the empty site. Those gave no clearly lower form."]}, "run_times": {"this_property": ["The learned potential PET-OMat, relaxations of a supercell with a vacancy (63 atoms, 1 defect position): 34 s on 16 vCPUs (Intel Xeon).", "r²SCAN relaxation in a fixed cell, 5 runs (9 k-points): from 31 s (64 atoms, 5 steps) to 2.6 min (63 atoms, 16 steps) on 16 vCPUs (AMD EPYC), summing to 5.7 min.", "r²SCAN single point, 9 runs (63 atoms): from 23 s (16 k-points) to 71 s (9 k-points, spin-polarised) on 16 vCPUs, summing to 6.7 min.", "r²SCAN single point, 3 runs: from 8 s (8 atoms, 72 k-points) to 63 s (63 atoms, 9 k-points) on 4 vCPUs (AMD EPYC), summing to 82 s.", "Together these used 3.5 vCPU-hours.", "Its runs, timed or not, include those on the perfect crystal, but not any shared ones behind its element's energy."]}}